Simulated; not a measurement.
{"material": "amorphous SiO₂/largely crystalline HfO₂ with an oxide layer of 50% Be and 50% Tm", "family": "dipole layers between amorphous silica and largely crystalline hafnia", "design": {"dopant": "Be", "codopant": "Tm", "share": 50}, "added_cations_1e14_per_cm2": {"Be": 3.63, "Tm": 3.63}, "method": "Learned potentials made this structure. NEP89 quenched the two films, and PET-MAD relaxed them, and then, with every mass set to 25 u, melted the middle of the stack at 5000 K, held it at 3200 K for 4.5 ps, cooled it to 1400 K in 9 ps and then to 100 K, and relaxed it. r²SCAN in our DFT code at 500 eV (PAW, Γ point, dipole correction) then relaxed it for up to 12 steps, towards 0.12 eV/Å. Atoms tagged 0 stayed where the potentials put them, and those tagged 2 moved as one body. The undoped stacks' and crystalline oxides' values were calculated beforehand in our DFT code, with the same PAW files. A threshold shift is the vacuum step of a blank, which is the same stack with a layer of HfO₂, less this stack's. The learned potential is poor for open 4f shells, so it melted Lu in place of Tm, and only the DFT relaxation tells the two apart. There Tm is trivalent, with its 4f electrons held in the core, so their levels are left out of the gap.", "check_against_measurements": "This method missed its check: for six elements, differences between mean shifts were 0.32 V off, where 0.25 was allowed and predicting no change gives 0.44. That supports a large change's direction, and not its size. The other quantities are unchecked. No measured shift was compared for Be. No measured shift was compared for Tm.", "limits": "There is no silicon channel, gate metal or fixed charge, and the layer was put at the interface by hand. The potentials have no explicit long-range electrostatics. PET-MAD's energies favour large dipoles more than r²SCAN's do, so it probably exaggerates differences between layers. The slab's free faces can set its gap. The melt's height is fixed by an assumed volume for each oxide, which the added thickness mostly repeats.", "note": "This is one small glass. Its step scatters from glass to glass by 0.6 to 1.2 V, depending on the layer, so only the mean of many is a prediction. A state's shares are as our DFT code divides it among the atoms, and another division would give other shares.", "caution": "Some of these results are doubtful; see the notes after them.", "zero_of_the_shifts": "The blank only adds HfO₂ to HfO₂, which should shift nothing, yet its vacuum step lies 0.26 ± 0.05 V from that of the stack with no layer, for an unknown cause. So the zero of these shifts is unsure by about that much, and those from the blank were mostly more negative than the measured ones. This layer's mean shift is negative from the blank and positive from the stack with no layer, so the calculation doesn't show which way it moves a threshold.", "threshold_shift_of_all_cells_V": {"mean": -0.06, "standard_error": 0.083, "cells": 127, "mean_from_the_stack_with_no_layer": 0.203}, "r2SCAN": {"vacuum_step_hafnia_less_silica_eV": -0.656, "slab_gap_eV": 4.224, "highest_filled_state_shares": {"O": 0.96, "Si": 0.0, "Hf": 0.04, "Be": 0.0, "Tm": 0.0}, "lowest_empty_state_shares": {"O": 0.52, "Si": 0.05, "Hf": 0.4, "Be": 0.02, "Tm": 0.02}, "threshold_shift_V": -0.61, "largest_force_left_eV_per_angstrom": 0.091, "dopants": {"Be": {"effective_coordination_number": 3.18, "oxygen_bond_angstrom": 1.56, "share_of_its_oxygens_on_Si": 0.33, "share_of_its_oxygens_on_Hf": 0.67}, "Tm": {"effective_coordination_number": 5.45, "oxygen_bond_angstrom": 2.212, "share_of_its_oxygens_on_Si": 0.71, "share_of_its_oxygens_on_Hf": 0.33}}, "Si_O_Si_bridges": 40, "oxygens_on_one_Si": 16, "O_O_bonds": 0}, "structure_from_the_learned_potentials": {"cell_angstrom": [10.5, 10.5, 28.0], "elements": "O O Si O O O O O O Si Si O Si Si Si O O O Si O O O Si O O O Si Si O O Si O O O Si O Si O O Si O O O O O Si O Si O Si Si O O Si Si Si O O O O O Si O O O O Si Si O O O O Hf O O Hf Hf O O Hf O O O Hf O O O O O O O O O Hf O O O Hf Hf O O Hf O Hf O O Hf O Hf O Hf O O O Hf O Hf Hf O O O O O Hf Hf O Hf Hf Hf Hf O O O O O O Hf O O O O Hf O O O Be O O O O O Tm Be Tm O O Tm Be Be Tm O O", "tags": "011110111000001011111011111000010110111000100010011000110110111011010101211221211111222112112222112221111222212121111222221121121111112211222222111111111111111111", "positions_angstrom": [[4.499, 5.243, 7.908], [1.707, 2.86, 9.853], [4.865, 6.787, 11.851], [2.134, 7.008, 15.166], [1.769, 8.442, 10.733], [5.368, 9.921, 7.738], [6.394, 2.686, 15.628], [8.262, 0.157, 9.723], [1.21, 6.08, 11.64], [0.792, 3.009, 8.558], [7.914, 2.068, 6.284], [8.447, 5.785, 8.417], [2.76, 0.124, 5.544], [0.438, 2.083, 5.774], [9.0, 6.602, 9.677], [2.792, 8.955, 5.13], [8.16, 4.761, 13.377], [8.397, 8.059, 10.026], [9.869, 7.687, 13.779], [8.624, 5.683, 10.974], [7.95, 9.834, 12.162], [0.823, 3.657, 5.389], [0.952, 9.553, 11.558], [5.759, 1.07, 9.725], [6.14, 9.117, 10.487], [9.383, 1.575, 11.725], [9.632, 4.539, 14.002], [3.788, 9.513, 7.931], [1.086, 4.467, 7.84], [6.609, 2.054, 5.279], [2.963, 7.455, 5.961], [2.537, 6.25, 9.361], [4.731, 3.863, 5.654], [2.826, 3.368, 12.586], [3.984, 5.564, 9.388], [4.02, 1.155, 5.125], [4.161, 3.993, 11.844], [0.057, 6.851, 9.42], [1.569, 0.303, 12.428], [8.201, 5.135, 6.96], [9.337, 1.757, 5.531], [6.716, 5.608, 6.391], [0.261, 3.975, 13.036], [8.079, 3.522, 6.988], [2.84, 0.066, 7.163], [6.01, 0.874, 8.153], [4.89, 6.638, 10.24], [5.057, 2.26, 5.811], [9.622, 5.495, 6.19], [9.521, 1.058, 10.161], [5.013, 10.342, 10.544], [3.342, 8.028, 7.438], [1.396, 0.926, 5.083], [5.08, 5.308, 6.379], [1.413, 6.896, 10.308], [7.903, 5.99, 12.367], [7.493, 1.018, 7.475], [5.528, 3.403, 12.324], [4.538, 8.096, 12.665], [1.676, 6.366, 5.978], [4.042, 4.187, 10.249], [6.24, 6.79, 16.478], [9.833, 2.408, 9.324], [4.261, 6.503, 5.58], [3.757, 9.811, 9.592], [6.376, 6.424, 12.344], [0.707, 5.04, 6.327], [7.719, 9.398, 10.582], [0.707, 1.94, 7.356], [4.993, 0.313, 12.067], [5.08, 1.998, 7.424], [1.39, 1.944, 14.486], [9.126, 4.611, 21.378], [5.476, 1.978, 19.102], [9.343, 7.12, 18.047], [3.874, 2.024, 22.483], [7.374, 2.025, 22.485], [6.868, 5.301, 16.846], [5.623, 5.973, 22.858], [0.38, 0.596, 18.642], [0.178, 9.496, 17.351], [4.66, 6.601, 16.284], [8.041, 1.206, 14.018], [8.626, 8.616, 16.877], [0.37, 8.748, 21.102], [9.127, 3.169, 22.907], [3.874, 8.747, 21.099], [2.097, 10.261, 19.27], [5.982, 4.673, 19.16], [3.878, 6.025, 20.899], [9.775, 8.439, 15.196], [1.896, 7.052, 17.801], [7.368, 8.746, 21.1], [9.119, 9.86, 21.385], [7.372, 6.027, 20.899], [9.12, 0.725, 22.857], [1.794, 2.223, 18.008], [7.528, 5.87, 18.783], [5.622, 9.863, 21.388], [7.378, 3.497, 21.091], [2.123, 3.166, 22.901], [0.412, 5.861, 18.727], [7.768, 10.476, 16.91], [5.665, 3.305, 17.563], [7.057, 7.707, 15.386], [0.374, 6.028, 20.898], [5.627, 4.613, 21.376], [5.623, 0.728, 22.864], [0.371, 7.27, 22.488], [6.833, 7.618, 17.819], [3.872, 7.271, 22.488], [1.932, 4.623, 19.319], [9.118, 8.415, 22.912], [3.738, 4.075, 17.548], [8.18, 1.871, 15.935], [3.428, 9.522, 17.156], [4.037, 0.208, 15.55], [0.372, 2.024, 22.482], [2.122, 5.971, 22.854], [3.876, 3.495, 21.089], [2.122, 0.724, 22.855], [0.37, 0.776, 20.898], [3.95, 5.558, 12.459], [7.2, 0.771, 18.841], [7.369, 7.271, 22.489], [2.465, 4.162, 15.112], [2.87, 5.678, 16.578], [2.122, 9.858, 21.383], [0.864, 2.948, 16.227], [1.759, 8.625, 16.453], [0.857, 4.8, 17.019], [5.646, 9.941, 19.194], [2.193, 9.951, 14.927], [0.205, 10.422, 10.369], [3.88, 0.776, 20.9], [2.122, 8.414, 22.91], [3.993, 0.459, 18.755], [9.184, 4.809, 19.221], [7.37, 0.777, 20.901], [0.374, 3.496, 21.087], [5.619, 8.418, 22.917], [2.126, 4.61, 21.376], [9.123, 5.973, 22.856], [5.625, 3.171, 22.902], [9.5, 3.579, 15.314], [8.553, 0.698, 12.694], [8.449, 7.399, 13.034], [4.405, 1.455, 17.038], [0.176, 8.642, 12.732], [10.278, 6.108, 14.173], [5.696, 10.221, 14.716], [5.863, 1.754, 13.523], [1.671, 0.503, 13.971], [6.388, 8.745, 13.465], [3.917, 1.811, 14.385], [9.059, 10.37, 19.257], [1.028, 2.437, 11.782], [2.79, 2.834, 14.185], [2.562, 3.544, 18.452], [1.928, 5.572, 13.466], [7.627, 2.472, 17.86], [10.058, 1.617, 16.961]]}, "structure_after_r2SCAN": {"cell_angstrom": [10.5, 10.5, 28.0], "elements": "O O Si O O O O O O Si Si O Si Si Si O O O Si O O O Si O O O Si Si O O Si O O O Si O Si O O Si O O O O O Si O Si O Si Si O O Si Si Si O O O O O Si O O O O Si Si O O O O Hf O O Hf Hf O O Hf O O O Hf O O O O O O O O O Hf O O O Hf Hf O O Hf O Hf O O Hf O Hf O Hf O O O Hf O Hf Hf O O O O O Hf Hf O Hf Hf Hf Hf O O O O O O Hf O O O O Hf O O O Be O O O O O Tm Be Tm O O Tm Be Be Tm O O", "tags": "011110111000001011111011111000010110111000100010011000110110111011010101211221211111222112112222112221111222212121111222221121121111112211222222111111111111111111", "positions_angstrom": [[4.499, 5.243, 7.908], [1.737, 2.865, 9.829], [4.984, 6.706, 11.856], [2.367, 6.813, 15.135], [1.887, 8.342, 10.709], [5.368, 9.921, 7.738], [6.61, 2.513, 15.593], [8.331, 0.066, 9.718], [1.269, 6.008, 11.652], [0.792, 3.009, 8.558], [7.914, 2.068, 6.284], [8.447, 5.785, 8.417], [2.76, 0.124, 5.544], [0.438, 2.083, 5.774], [9.042, 6.544, 9.687], [2.792, 8.955, 5.13], [8.298, 4.614, 13.366], [8.346, 7.944, 10.076], [9.994, 7.544, 13.749], [8.755, 5.542, 10.943], [7.995, 9.73, 12.153], [0.823, 3.657, 5.389], [1.044, 9.437, 11.52], [5.802, 1.074, 9.72], [6.136, 9.136, 10.466], [9.502, 1.435, 11.721], [9.77, 4.401, 13.999], [3.788, 9.513, 7.931], [1.086, 4.467, 7.84], [6.609, 2.054, 5.279], [2.963, 7.455, 5.961], [2.553, 6.14, 9.354], [4.731, 3.863, 5.654], [2.986, 3.253, 12.551], [4.023, 5.517, 9.402], [4.02, 1.155, 5.125], [4.314, 3.906, 11.827], [0.089, 6.852, 9.44], [1.702, 0.148, 12.391], [8.201, 5.135, 6.96], [9.337, 1.757, 5.531], [6.716, 5.608, 6.391], [0.397, 3.848, 13.02], [8.079, 3.522, 6.988], [2.84, 0.066, 7.163], [6.01, 0.874, 8.153], [4.902, 6.618, 10.246], [5.057, 2.26, 5.811], [9.622, 5.495, 6.19], [9.604, 0.956, 10.149], [5.011, 10.363, 10.534], [3.342, 8.028, 7.438], [1.396, 0.926, 5.083], [5.08, 5.308, 6.379], [1.459, 6.812, 10.311], [8.027, 5.824, 12.335], [7.493, 1.018, 7.475], [5.691, 3.332, 12.3], [4.738, 7.999, 12.719], [1.676, 6.366, 5.978], [4.161, 4.132, 10.239], [6.465, 6.59, 16.499], [9.873, 2.332, 9.334], [4.261, 6.503, 5.58], [3.75, 9.843, 9.577], [6.508, 6.275, 12.266], [0.707, 5.04, 6.327], [7.721, 9.333, 10.57], [0.707, 1.94, 7.356], [4.909, 0.38, 12.022], [5.08, 1.998, 7.424], [1.565, 1.793, 14.383], [9.388, 4.34, 21.311], [5.712, 1.728, 19.068], [9.603, 6.894, 18.03], [4.136, 1.753, 22.416], [7.636, 1.754, 22.418], [7.097, 5.096, 16.808], [5.885, 5.702, 22.791], [0.626, 0.355, 18.57], [0.439, 9.262, 17.29], [4.883, 6.414, 16.312], [8.24, 1.06, 14.0], [8.879, 8.431, 16.916], [0.632, 8.476, 21.035], [9.389, 2.898, 22.84], [4.136, 8.476, 21.032], [2.342, 10.016, 19.19], [6.24, 4.421, 19.116], [4.14, 5.754, 20.832], [9.873, 8.312, 15.147], [2.142, 6.842, 17.764], [7.63, 8.475, 21.033], [9.381, 9.588, 21.318], [7.634, 5.756, 20.832], [9.382, 0.454, 22.79], [2.023, 1.998, 17.919], [7.799, 5.613, 18.735], [5.884, 9.592, 21.321], [7.64, 3.226, 21.024], [2.385, 2.895, 22.834], [0.661, 5.638, 18.685], [7.981, 10.277, 16.859], [5.891, 3.072, 17.528], [7.254, 7.509, 15.401], [0.636, 5.756, 20.831], [5.889, 4.342, 21.309], [5.885, 0.457, 22.797], [0.633, 6.999, 22.421], [7.094, 7.394, 17.834], [4.134, 7.0, 22.421], [2.188, 4.378, 19.254], [9.38, 8.144, 22.845], [3.971, 3.844, 17.479], [8.394, 1.674, 15.913], [3.718, 9.291, 17.073], [4.242, 0.053, 15.487], [0.634, 1.753, 22.414], [2.384, 5.7, 22.787], [4.138, 3.224, 21.022], [2.384, 0.453, 22.788], [0.632, 0.505, 20.831], [4.083, 5.464, 12.458], [7.434, 0.544, 18.788], [7.631, 7.0, 22.422], [2.646, 3.989, 15.067], [3.101, 5.463, 16.553], [2.384, 9.587, 21.316], [1.063, 2.752, 16.167], [2.046, 8.415, 16.417], [1.084, 4.58, 16.986], [5.91, 9.689, 19.13], [2.376, 9.807, 14.906], [0.298, 10.317, 10.331], [4.142, 0.505, 20.833], [2.384, 8.143, 22.843], [4.252, 0.195, 18.696], [9.45, 4.552, 19.164], [7.632, 0.506, 20.834], [0.636, 3.225, 21.02], [5.881, 8.147, 22.85], [2.388, 4.339, 21.309], [9.385, 5.702, 22.789], [5.887, 2.9, 22.836], [9.685, 3.427, 15.304], [8.7, 0.541, 12.68], [8.579, 7.232, 13.005], [4.666, 1.226, 17.004], [0.252, 8.53, 12.689], [10.413, 5.973, 14.186], [5.897, 10.106, 14.626], [6.043, 1.647, 13.493], [1.854, 0.338, 13.923], [6.624, 8.515, 13.536], [4.103, 1.698, 14.397], [9.302, 10.069, 19.164], [1.171, 2.291, 11.778], [2.962, 2.688, 14.137], [2.794, 3.307, 18.364], [2.064, 5.408, 13.44], [7.856, 2.263, 17.835], [10.282, 1.391, 16.891]]}, "notes_on_the_results": {"known_limit": "Where our DFT code holds a lanthanide's 4f shell in the core, it uses pslibrary's PAW files with an added f projector. That projector was set by agreement with VASP, so a repeat in VASP isn't wholly independent. "}, "run_times": ["melt and quench of 2 cells with the learned potential PET-MAD, 64 runs (162 atoms): 2,083 to 5,245 s each on 4 vCPUs (AMD EPYC, Intel Xeon).", "r²SCAN relaxation in our DFT code, 128 runs (162 atoms): 116 to 1,040 s each on 16 vCPUs (AMD EPYC, Intel Xeon).", "HSE06 single point in our DFT code, 4 runs (162 atoms): 441 to 1,067 s each on 16 vCPUs (AMD EPYC, Intel Xeon)."]}